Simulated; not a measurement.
{"material": "amorphous Ta₆₁Si₃₉ oxide", "family": "amorphous high-κ oxides", "design": {"base": "Ta", "second": "Si", "second_percent": 39, "third": null, "third_percent": 0, "fourth": null, "fourth_percent": 0, "nitrogen": 0}, "nominal_atomic_percent": {"O": 69.74, "Si": 11.8, "Ta": 18.46}, "method": "One cell of this glass, which learned potentials quenched from the melt and DFT then relaxed. One cell's values scatter about the glass's. Springs kept the hot anions from pairing. So fast a quench leaves more disorder than a real glass has, and the composition may really crystallise or unmix. VASP then calculated the cells in r²SCAN+rVV10 at one k-point, without spin. A cell counts as relaxed if no force is over 0.15 eV/Å. A learned potential proposes how the ions follow a strain or a field, and directions in which it slides are pinned. That can leave one cell's modulus a fifth too high. The moduli are Voigt's averages, an upper bound. Neighbours are counted within 1.32 times the cation's usual distance to its three nearest anions, and their means are over the cations. The mean bond length averages each kind of bond's median. The formation energy is from the elements' crystals and molecules, whose runs had their own cutoff and k-meshes, with no correction. The electrons' responses are plain r²SCAN's. The spectrum is of independent electrons on a finer mesh, with the empty bands raised by HSE06's shift. Tauc's line is fitted where α is 30,000 to 200,000 per cm, and no gap is given where it ends well below the cells' lowest transitions. The index is at 633 nm, from ε∞ in a finite field, with that spectrum's dispersion.", "check_against_measurements": {"summary": "Against measurements on dense films and bulk glasses of oxides and oxynitrides, this method's mean error, and its root-mean-square error in a change, were: density 1% low and 5% (45 cases); Young's modulus 18% low and 21% (29 cases); index 1% high and 3% (34 cases); dielectric constant κ 3% low and 37% (76 cases); Tauc gap 13% low and 23% (31 cases, and 1 with no value). Over amorphous materials of all sorts, they were 1% high and 2% for 50 bond lengths, and 1% high and 13% for 53 coordination numbers. No formation energy or thermal conductivity was compared.", "properties": {"density": {"bar": "met", "least_change_taken_as_resolved": "12%"}, "Young's modulus": {"bar": "missed, with an error in a change of 21% (23% among films), against a bar of 11% and 64% for predicting no change", "least_change_taken_as_resolved": "26%"}, "refractive index": {"bar": "missed, with an error in a change of 4.1% among films, against a bar of 3.5% and 19% for predicting no change", "least_change_taken_as_resolved": "7%"}, "dielectric constant κ": {"bar": "missed, with an error in a change of 37% (45% among films), against a bar of 15% and 90% for predicting no change", "least_change_taken_as_resolved": "57%"}, "Tauc gap": {"bar": "missed, with an error in a change of 23%, against a bar of 9% and 39% for predicting no change", "least_change_taken_as_resolved": "26%"}, "mean bond length": {"bar": "missed, with an error in a change of 2.7% among films, against a bar of 2% and 22% for predicting no change", "least_change_taken_as_resolved": "4%"}, "mean coordination number": {"bar": "missed, with an error in a change of 13% (15% among films), against a bar of 10% and 69% for predicting no change", "least_change_taken_as_resolved": "17%"}}}, "atoms_in_the_cell": {"O": 69, "Si": 12, "Ta": 18}, "density_g_per_cm3": 5.367, "youngs_modulus_gpa": 85.559, "mean_coordination": 4.833, "mean_bond_length_angstrom": 1.831, "formation_energy_ev_per_atom": -2.985, "bulk_modulus_gpa": 61.412, "shear_modulus_gpa": 33.743, "failures": [], "structure_from_the_learned_potential": {"cubic_cell_side_angstrom": 11.383, "positions_angstrom": {"O": [[11.276, 8.694, 4.981], [11.064, 3.791, 8.54], [3.636, 10.664, 0.973], [7.505, 3.58, 2.925], [3.647, 1.116, 5.74], [2.585, 3.041, 10.874], [6.357, 11.206, 0.174], [10.222, 10.473, 2.981], [1.64, 5.27, 7.521], [0.988, 8.921, 10.519], [0.307, 6.048, 0.765], [9.092, 1.475, 3.569], [3.49, 2.949, 8.081], [4.421, 3.753, 3.025], [5.791, 4.217, 8.292], [7.455, 6.551, 2.493], [2.614, 11.121, 3.377], [5.019, 2.866, 0.63], [2.92, 7.916, 0.81], [9.198, 6.848, 0.271], [10.296, 1.291, 1.313], [2.302, 6.641, 5.298], [1.537, 4.162, 2.103], [6.424, 5.418, 4.65], [10.244, 4.028, 1.914], [3.877, 8.917, 9.783], [5.429, 7.367, 1.073], [7.199, 8.647, 11.089], [8.758, 10.439, 0.636], [7.805, 10.661, 4.133], [1.556, 8.166, 3.218], [10.884, 8.644, 1.318], [5.946, 1.238, 7.2], [10.779, 0.043, 7.804], [9.5, 8.963, 6.979], [7.82, 10.695, 9.447], [10.073, 11.245, 5.412], [7.892, 6.241, 8.61], [5.708, 7.556, 8.301], [9.148, 7.875, 3.734], [3.056, 7.543, 7.679], [7.032, 1.867, 9.504], [10.634, 6.119, 7.371], [4.281, 6.236, 9.709], [5.097, 3.178, 5.906], [7.799, 2.217, 0.692], [10.746, 10.958, 10.501], [2.358, 11.159, 9.954], [1.544, 10.692, 5.965], [1.193, 10.877, 1.161], [6.169, 1.781, 4.409], [2.737, 1.718, 1.785], [1.095, 1.409, 8.74], [11.184, 6.109, 3.214], [8.397, 6.666, 6.017], [3.529, 8.902, 4.884], [6.573, 8.569, 4.97], [0.667, 9.306, 7.967], [6.748, 5.566, 10.954], [0.044, 2.414, 6.056], [7.436, 10.589, 6.729], [4.037, 5.301, 6.759], [4.537, 1.205, 10.015], [8.915, 1.762, 7.53], [3.672, 5.369, 0.982], [5.339, 10.929, 5.274], [9.908, 7.922, 9.422], [3.83, 6.927, 3.119], [0.376, 6.125, 9.707]], "Si": [[7.539, 10.216, 10.986], [5.269, 1.357, 5.716], [3.98, 6.869, 1.496], [6.802, 10.16, 5.3], [2.79, 7.659, 4.125], [4.556, 3.874, 7.274], [4.166, 7.624, 8.85], [2.71, 6.219, 6.793], [2.542, 0.148, 1.813], [9.282, 11.312, 4.029], [0.263, 5.289, 8.35], [0.172, 5.037, 2.007]], "Ta": [[10.556, 10.853, 1.072], [3.28, 3.557, 1.386], [7.535, 0.633, 8.054], [5.979, 3.687, 4.006], [0.613, 10.743, 9.172], [8.998, 2.616, 2.069], [6.154, 1.651, 11.129], [10.865, 2.086, 7.644], [10.934, 7.364, 10.967], [6.138, 5.835, 9.178], [10.991, 8.0, 3.186], [9.234, 7.261, 7.732], [7.314, 6.998, 0.694], [2.894, 1.86, 9.524], [3.127, 10.763, 5.092], [2.721, 9.459, 11.161], [11.052, 9.905, 6.366], [7.551, 7.047, 4.424]]}}, "structure_relaxed_by_dft": {"cubic_cell_side_angstrom": 11.328, "positions_angstrom": {"O": [[11.199, 8.641, 4.944], [11.06, 3.743, 8.493], [3.658, 10.608, 1.042], [7.485, 3.58, 2.914], [3.611, 1.126, 5.727], [2.555, 3.022, 10.815], [6.305, 11.106, 0.146], [10.176, 10.421, 2.971], [1.674, 5.286, 7.514], [0.975, 8.905, 10.464], [0.345, 6.088, 0.842], [9.021, 1.471, 3.557], [3.445, 2.981, 8.015], [4.375, 3.744, 3.007], [5.773, 4.181, 8.262], [7.363, 6.465, 2.5], [2.496, 11.065, 3.409], [4.992, 2.826, 0.627], [2.88, 7.873, 0.782], [9.172, 6.8, 0.302], [10.289, 1.287, 1.329], [2.285, 6.625, 5.26], [1.541, 4.146, 2.125], [6.362, 5.384, 4.683], [10.2, 4.035, 1.881], [3.878, 8.935, 9.742], [5.398, 7.368, 1.021], [7.191, 8.561, 10.988], [8.713, 10.379, 0.628], [7.745, 10.584, 4.08], [1.546, 8.141, 3.173], [10.823, 8.632, 1.299], [5.915, 1.235, 7.185], [10.669, 0.026, 7.777], [9.406, 8.913, 6.947], [7.813, 10.629, 9.379], [9.993, 11.2, 5.401], [7.858, 6.187, 8.603], [5.722, 7.548, 8.284], [9.076, 7.82, 3.676], [3.075, 7.572, 7.62], [7.039, 1.871, 9.463], [10.601, 6.085, 7.357], [4.243, 6.236, 9.652], [5.073, 3.165, 5.872], [7.767, 2.162, 0.696], [10.695, 10.971, 10.447], [2.351, 11.142, 9.923], [1.515, 10.635, 6.011], [1.222, 10.782, 1.124], [6.135, 1.761, 4.378], [2.707, 1.705, 1.795], [1.127, 1.35, 8.589], [11.135, 6.05, 3.286], [8.392, 6.583, 5.981], [3.53, 8.869, 4.84], [6.52, 8.505, 4.981], [0.623, 9.224, 7.937], [6.716, 5.474, 10.94], [0.066, 2.406, 5.949], [7.408, 10.547, 6.677], [4.059, 5.325, 6.711], [4.534, 1.21, 9.916], [8.873, 1.809, 7.44], [3.665, 5.339, 0.933], [5.291, 10.874, 5.252], [9.869, 7.885, 9.391], [3.814, 6.891, 3.077], [0.378, 6.062, 9.708]], "Si": [[7.507, 10.137, 10.905], [5.238, 1.353, 5.699], [3.959, 6.838, 1.452], [6.751, 10.101, 5.266], [2.781, 7.634, 4.083], [4.54, 3.883, 7.23], [4.177, 7.644, 8.808], [2.724, 6.234, 6.755], [2.526, 0.137, 1.848], [9.218, 11.253, 4.007], [0.291, 5.256, 8.327], [0.181, 5.025, 2.043]], "Ta": [[10.511, 10.789, 1.061], [3.258, 3.535, 1.376], [7.528, 0.642, 8.002], [5.946, 3.668, 3.98], [0.608, 10.694, 9.12], [8.969, 2.603, 2.049], [6.124, 1.614, 11.063], [10.829, 2.073, 7.539], [10.902, 7.347, 10.926], [6.098, 5.793, 9.171], [10.928, 7.942, 3.161], [9.177, 7.203, 7.706], [7.282, 6.932, 0.701], [2.877, 1.859, 9.447], [3.088, 10.713, 5.103], [2.711, 9.456, 11.139], [10.965, 9.843, 6.346], [7.494, 6.985, 4.421]]}}, "run_times": ["melt and quench on the learned potential PET-MAD-S 1.6 (with VASP's single points, to correct its pressure), 6 runs (96 to 99 atoms): 4,635 to 9,447 s each on 4 vCPUs (AMD EPYC).", "r²SCAN+rVV10 relaxation in VASP, 6 runs (96 to 99 atoms): 277 to 2,237 s each on 16 vCPUs (AMD EPYC, Intel Xeon).", "r²SCAN response to a field in VASP, 4 runs (96 to 99 atoms): 1,302 to 2,199 s each on 16 vCPUs (AMD EPYC, Intel Xeon).", "r²SCAN+rVV10 force constants in VASP, 4 runs (96 to 99 atoms): 519 to 772 s each on 16 vCPUs (AMD EPYC, Intel Xeon).", "r²SCAN+rVV10 elastic constants in VASP, 6 runs (96 to 99 atoms): 860 to 1,251 s each on 16 vCPUs (AMD EPYC, Intel Xeon).", "HSE06 levels in VASP, 4 runs (96 to 99 atoms): 177 to 342 s each on 16 vCPUs (AMD EPYC, Intel Xeon).", "r²SCAN optical spectrum in VASP, 4 runs (96 to 99 atoms): 544 to 957 s each on 16 vCPUs (AMD EPYC, Intel Xeon).", "r²SCAN response to a field in VASP (again, by damped steps, as the Born charges had missed their sum rule), 2 runs (96 to 99 atoms): 2,467 to 2,967 s each on 16 vCPUs (Intel Xeon)."]}